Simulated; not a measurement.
{"formula": "NbSb2", "space_group": "C2/m", "property": "optical response and colour of a metal", "method": {"name": "r²SCAN", "program": "dft", "known_error": "In our tests on 21 metals, its reflectance near 633 nm missed the measured one by 4 percentage points in the median, but by 19 to 28 in copper, TiN and AuAl₂, and in an earlier test by 38 in VN."}, "notes": ["The spectrum is that of independent particles, without local fields or spin–orbit coupling. The free electrons' damping isn't calculated, but taken as 0.1 eV. The transitions between bands are smeared by 0.1 eV, and their lifetimes, which would smooth peaks and dips, are left out.", "A reflectance is a flat surface's at normal incidence, and the colour is that of its mirror reflection in daylight. They and ε are means over polarisations. The film is free-standing and has that mean ε, and the sunlight is AM1.5G. The sphere is far smaller than the wavelength, and a value for a range is a mean over photon energy."], "caution": "The crystal's structure or ground state is in some doubt; see the notes after the results.", "structure": {"cell": {"a": 10.283, "b": 3.678, "c": 8.402, "beta": 120.08}, "sites": [["Nb", "4i", 0.1519, 0, 0.1907], ["Sb", "4i", 0.1489, 0, 0.5354], ["Sb", "4i", 0.4047, 0, 0.1093]], "relaxed_in": "r²SCAN", "starting_structure": "a measured one from the Crystallography Open Database"}, "values": {"unscreened_plasma_energy_of_free_electrons_eV": null, "polarisation_of_plasmon_and_onset": "none, as they are those of the mean ε", "lowest_plasmon_eV": null, "interband_onset_eV": null, "reflectance_percent": {"450 nm": 52, "550 nm": 49, "633 nm": 49, "650 nm": 49}, "permittivity_at_633_nm": {"ε1": 17, "ε2": 20}, "interband_ε2": {"0.5 eV": 24, "0.75 eV": 19, "1 eV": 16, "1.25 eV": 15, "1.5 eV": 16, "2 eV": 19, "3 eV": 21, "5 eV": 15}, "colour_CIELAB": {"L*": 76, "a*": 0, "b*": -2, "C*": 2}, "sunlight_absorbed_by_an_opaque_piece_percent": 51, "daylight_through_a_10_nm_film_percent": 20, "width_of_hyperbolic_range_eV": 0.0, "absorption_of_a_small_sphere_in_water_um2_per_um3": {"400 to 700 nm": 7.3, "700 to 1350 nm": 2.8}, "mean_interband_ε2_from_800_to_2500_nm": 17}, "ground_state": {"method": "r²SCAN", "program": "dft", "energy_above_hull_meV_per_atom": 0, "magnetic_order": "none"}, "notes_on_the_results": {"notes": ["In this method it is a semimetal, whose few free carriers depend on how the Fermi level is smeared. Their plasma energy comes out about 1.3 eV (1.5 at 56° from c, 1.3 along b and 1.1 at 26° from a), which is too rough to count as a value, and the plasmon gets none either.", "Up to 8 eV, the mean ε₂ of the transitions between bands has local peaks of 25 at 2.6 eV and 24 at 3.5 eV. It is already over 1 at 0.3 eV, the lowest energy that is looked at, so no onset is given.", "At 633 nm, depending on the polarisation, the reflectance runs from 44 to 52%, a contrast of 8 points.", "The absorption of a small sphere of it in water has no strong, clear peak between 0.5 and 5 eV, but rises to 35 μm² per μm³ by 5 eV. The sphere's plasmon needs ε₁ near −3.5 and a small ε₂.", "From 3.76 eV to 3.94 eV, ε₁ is negative for one polarisation and positive for another. But to count as hyperbolic it has to be larger in size than ε₂ in both, and no such range is 0.05 eV wide. Within that stretch it comes nearest at 3.88 eV, where ε is −2.1 + 25i nearly perpendicular to the bc plane and 2.0 + 23i at 5° from c.", "The remaining notes are on the crystal's structure and ground state.", "Learned potentials relaxed some other structures of this formula and put them higher, and DFT didn't calculate them, so one may still be lower."]}, "run_times": {"this_property": ["r²SCAN single point with independent-particle optics (6 atoms, 480 k-points, 50 empty bands): 28 min on 4 vCPUs (AMD EPYC)."]}}